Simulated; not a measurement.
{"formula": "Mg4Sn2Bi", "space_group": "P2_1/m", "property": "electric field gradients and quadrupole couplings", "method": {"name": "r²SCAN", "program": "dft", "known_error": "In our tests on 74 crystals, 83 quadrupole couplings of various elements lay typically 10% from the measured ones, and within 25% four times in five, though small ones can be far off."}, "notes": ["The gradients are for atoms at rest. Vzz is the tensor's principal value of largest size. A coupling is the size of eQVzz/h, for the isotope's tabulated quadrupole moment Q (Stone, IAEA, INDC(NDS)-0833, 2021, and for Bi arXiv:2503.19488). A site's number counts its element's sites in the structure's order. The gradients are calculated with harder PAW data than usual, which can change the gradients at elements other than Bi by about a tenth.", "Spin–orbit coupling is left out, which can move the gradients at and beside Sn and Bi. In our tests it moved some heavy elements' by next to nothing, and Bi's in Bi₂Se₃ by over half.", "The remaining notes are on the crystal's structure and ground state.", "r²SCAN puts grey tin, the reference for Sn, about 0.1 eV per atom too far below white tin, the metal (against the real difference in Mehl et al., arXiv:2010.07168). So a metal's formation energy can be about 0.1 eV too high for each Sn atom, as our fit to measured intermetallics also finds, with a wide scatter. That changes its energy above the hull only where elemental Sn is a competing phase."], "caution": "Some of these results are doubtful; see the notes after them.", "structure": {"cell": {"a": 5.887, "b": 6.264, "c": 9.434, "beta": 94.22}, "sites": [["Mg", "2e", 0.021, 0.25, 0.1832], ["Mg", "2e", 0.812, 0.25, 0.5335], ["Mg", "4f", 0.4409, 0.0002, 0.7251], ["Sn", "2e", 0.283, 0.25, 0.4698], ["Sn", "2e", 0.4974, 0.25, 0.0004], ["Bi", "2e", 0.9596, 0.25, 0.8494]], "relaxed_in": "r²SCAN", "starting_structure": "a calculated one from the Alexandria database"}, "values": {"sites": {"Mg1": {"Vzz_1e21_V_per_m2": 0.16, "asymmetry": 0.29, "isotope": "25Mg", "quadrupole_coupling_size_MHz": 0.764, "highest_NQR_line_MHz": 0.225}, "Mg2": {"Vzz_1e21_V_per_m2": -0.49, "asymmetry": 0.28, "isotope": "25Mg", "quadrupole_coupling_size_MHz": 2.38, "highest_NQR_line_MHz": 0.702}, "Mg3": {"Vzz_1e21_V_per_m2": 0.92, "asymmetry": 0.13, "isotope": "25Mg", "quadrupole_coupling_size_MHz": 4.44, "highest_NQR_line_MHz": 1.33}, "Sn1": {"Vzz_1e21_V_per_m2": null}, "Sn2": {"Vzz_1e21_V_per_m2": -15.5, "asymmetry": 0.63}, "Bi": {"Vzz_1e21_V_per_m2": 60.7, "asymmetry": 0.17, "Vzz_axis": "along a", "isotope": "209Bi", "quadrupole_coupling_size_MHz": 619, "highest_NQR_line_MHz": 103}}}, "ground_state": {"method": "r²SCAN", "program": "dft", "energy_above_hull_meV_per_atom": 163, "magnetic_order": "none"}, "notes_on_the_results": {"notes": ["In 10²¹ V/m², Vzz comes out as −1.58 (asymmetry 0.13) at Sn1. That isn't given as a value, since it changes much with the k-points.", "By Löwdin's projections, Bi's p orbital along the axis of Vzz holds 1.12 electrons, and the two across it 1.50 each on average. These counts move charge from anions to cations, so they compare only between sites with like neighbours, and to about 0.03 electron. In our tests such counts followed large changes of a gradient, but not always those of about 10%.", "At Mg1, Mg2, Mg3 and Sn2, a coarser mesh of k-points may change the gradient by up to a quarter, or by 0.04 × 10²¹ V/m² where it is small."]}, "run_times": {"this_property": ["r²SCAN single point with electric field gradients, 2 runs (14 atoms, 800 eV cutoff): 55 s (280 k-points) and 99 s (560 k-points) on 16 vCPUs (Intel Xeon).", "r²SCAN single point (14 atoms, 280 k-points): 31 s on 16 vCPUs (Intel Xeon).", "Together these used 49 vCPU-minutes."]}}